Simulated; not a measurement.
{"formula": "CaBi2O6", "space_group": "P-31m", "property": "Bader charges", "method": {"name": "r²SCAN, with Bader's analysis of the density", "program": "our DFT code", "known_error": "In our tests on over 100 crystals, our DFT code's and VASP's mean charges of an element differed by 0.01 e in the median, and by about 0.3 e at most, in perchlorates, where our DFT code's match a calculation with all the electrons."}, "notes": ["A Bader charge is not an oxidation state: in a salt it's usually smaller, and in an alloy it also counts how the atoms share the space.", "Our own script averages the atoms' charges, and gives any maximum of the density on a bond between two like atoms of a non-metal or metalloid to those atoms.", "The values leave out spin–orbit coupling.", "The remaining notes are on the crystal's structure and ground state.", "The gap in r²SCAN is typically 20 to 30% too narrow, by our tests."], "caution": "The crystal's structure or ground state is in some doubt; see the notes after the results.", "values": {"mean_charges_e": {"Ca": 1.68, "Bi": 2.6, "O": -1.14}, "mean_basin_volumes_Å3": {"Ca": 12.7, "Bi": 12.7, "O": 15.7}}, "structure": {"cell": {"a": 5.534, "c": 5}, "sites": [["Ca", "1a", 0, 0, 0], ["Bi", "2d", "1/3", "2/3", 0.5], ["O", "6k", 0.36, 0, 0.2713]], "relaxed_in": "r²SCAN", "starting_structure": "a calculated one from the Open Quantum Materials Database"}, "ground_state": {"method": "r²SCAN", "program": "our DFT code", "energy_above_hull_meV_per_atom": 28, "magnetic_order": "none"}, "notes_on_the_results": {"notes": ["The remaining notes are on the crystal's structure and ground state.", "Learned potentials relaxed some other structures of this formula and put them higher, and DFT didn't calculate them, so one may still be lower."]}, "run_times": {"this_property": ["Our DFT code, r²SCAN single point with Bader charges (9 atoms, 324 k-points): 11 s on 4 vCPUs (Intel Xeon)."]}}